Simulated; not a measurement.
{"series": "The ions of WH₂₋ₙClₙ, in the gas", "what_changes": "the number of H ligands that Cl replaces, n", "about": "These values are gathered from the members' own records, and the series may have further members that aren't given here. A pair of members is compared in the methods that have both. The methods disagree on it if two put it in opposite orders, each by more than any stated margin, and it's otherwise too close to tell if one is within that margin. Signs are counted likewise. A percentage is null where the mean size is within the margin. Agreement between methods doesn't show that they're right.", "quantities": [{"quantity": "the vertical ionisation energy, in eV", "methods_and_checks": ["Single points in PySCF, in a triple-zeta basis with diffuse functions (quadruple zeta for CCSD(T)), on ωB97X-D3(BJ) structures, with a shared spin–orbit shift and, unless the value is vertical, zero-point energy. A member may never have been made. The check that follows covers only the members that are marked as within it. On 24 measured vertical ionisation energies of transition metals' compounds (d⁰ and d¹⁰ halides and oxides, metallocenes and two carbonyls), ωB97M-V is off by a mean of 0.22 eV (2.3%), which passes the limit of 5% that was set beforehand, as do its trends."], "members": [{"member": "WH2", "ωB97M-V": 8.28, "PBE0-D3(BJ)": 8.41, "r²SCAN-D4": 8.47, "B2GP-PLYP-D3(BJ)": 8.25, "CCSD(T)": 8.28}, {"member": "WHCl", "ωB97M-V": 8.37, "PBE0-D3(BJ)": 8.41, "r²SCAN-D4": 8.37, "B2GP-PLYP-D3(BJ)": 8.3, "CCSD(T)": 8.34}, {"member": "WCl2", "note": "The triplet of WCl2 lies too close to its quintet to be sure of its spin.", "ωB97M-V": 8.3, "PBE0-D3(BJ)": 8.29, "r²SCAN-D4": 8.16, "B2GP-PLYP-D3(BJ)": 8.17, "CCSD(T)": 8.21}], "agreement": {"margin": 0.05, "all methods": {"on_each_member's_sign": {"agree": 3, "disagree": 0}, "on_each_pair's_order": {"agree": 1, "disagree": 1, "too_close_to_tell": 1}}, "PBE0-D3(BJ) against ωB97M-V": {"on_each_member's_sign": {"agree": 3, "disagree": 0}, "on_each_pair's_order": {"agree": 1, "disagree": 0, "too_close_to_tell": 2}, "mean_difference": 0.0533, "mean_absolute_difference_as_percent_of_the_mean_size": 0.7, "mean_absolute_difference_in_changes_between_members_as_percent_of_their_mean_size": 155.6}, "r²SCAN-D4 against ωB97M-V": {"on_each_member's_sign": {"agree": 3, "disagree": 0}, "on_each_pair's_order": {"agree": 1, "disagree": 1, "too_close_to_tell": 1}, "mean_difference": 0.0167, "mean_absolute_difference_as_percent_of_the_mean_size": 1.3, "mean_absolute_difference_in_changes_between_members_as_percent_of_their_mean_size": 366.7}, "B2GP-PLYP-D3(BJ) against ωB97M-V": {"on_each_member's_sign": {"agree": 3, "disagree": 0}, "on_each_pair's_order": {"agree": 1, "disagree": 0, "too_close_to_tell": 2}, "mean_difference": -0.0767, "mean_absolute_difference_as_percent_of_the_mean_size": 0.9, "mean_absolute_difference_in_changes_between_members_as_percent_of_their_mean_size": 111.1}, "CCSD(T) against ωB97M-V": {"on_each_member's_sign": {"agree": 3, "disagree": 0}, "on_each_pair's_order": {"agree": 2, "disagree": 0, "too_close_to_tell": 1}, "mean_difference": -0.04, "mean_absolute_difference_as_percent_of_the_mean_size": 0.5, "mean_absolute_difference_in_changes_between_members_as_percent_of_their_mean_size": 100.0}}}, {"quantity": "the adiabatic ionisation energy, in eV", "methods_and_checks": ["Single points in PySCF, in a triple-zeta basis with diffuse functions (quadruple zeta for CCSD(T)), on ωB97X-D3(BJ) structures, with a shared spin–orbit shift and, unless the value is vertical, zero-point energy. A member may never have been made. Each ion has the lowest form that any start reached. Other isomers weren't searched for, and may lie lower. The check that follows covers only the members that are marked as within it. On 23 measured adiabatic ionisation energies of transition metals' compounds (small oxides, carbonyls, Cp compounds and three monofluorides), ωB97M-V is off by a mean of 0.22 eV (2.9%), which passes the limit of 5% that was set beforehand, as do its trends."], "members": [{"member": "WH2", "note": "WH2⁺ has 1 new H–H contact at a bonding distance (0.80 Å). So this value isn't comparable with an intact ion's.", "ωB97M-V": 8.31, "PBE0-D3(BJ)": 8.33, "r²SCAN-D4": 8.42, "B2GP-PLYP-D3(BJ)": 8.26, "CCSD(T)": 8.2}, {"member": "WHCl", "ωB97M-V": 8.17, "PBE0-D3(BJ)": 8.22, "r²SCAN-D4": 8.18, "B2GP-PLYP-D3(BJ)": 8.11, "CCSD(T)": 8.18}, {"member": "WCl2", "note": "The triplet of WCl2 lies too close to its quintet to be sure of its spin.", "ωB97M-V": 8.04, "PBE0-D3(BJ)": 8.02, "r²SCAN-D4": 7.92, "B2GP-PLYP-D3(BJ)": 7.91, "CCSD(T)": 7.98}], "agreement": {"margin": 0.05, "all methods": {"on_each_member's_sign": {"agree": 3, "disagree": 0}, "on_each_pair's_order": {"agree": 2, "disagree": 0, "too_close_to_tell": 1}}, "PBE0-D3(BJ) against ωB97M-V": {"on_each_member's_sign": {"agree": 3, "disagree": 0}, "on_each_pair's_order": {"agree": 3, "disagree": 0}, "mean_difference": 0.0167, "mean_absolute_difference_as_percent_of_the_mean_size": 0.4, "mean_absolute_difference_in_changes_between_members_as_percent_of_their_mean_size": 25.9}, "r²SCAN-D4 against ωB97M-V": {"on_each_member's_sign": {"agree": 3, "disagree": 0}, "on_each_pair's_order": {"agree": 3, "disagree": 0}, "mean_difference": 0.0, "mean_absolute_difference_as_percent_of_the_mean_size": 1.0, "mean_absolute_difference_in_changes_between_members_as_percent_of_their_mean_size": 85.2}, "B2GP-PLYP-D3(BJ) against ωB97M-V": {"on_each_member's_sign": {"agree": 3, "disagree": 0}, "on_each_pair's_order": {"agree": 3, "disagree": 0}, "mean_difference": -0.08, "mean_absolute_difference_as_percent_of_the_mean_size": 1.0, "mean_absolute_difference_in_changes_between_members_as_percent_of_their_mean_size": 29.6}, "CCSD(T) against ωB97M-V": {"on_each_member's_sign": {"agree": 3, "disagree": 0}, "on_each_pair's_order": {"agree": 2, "disagree": 0, "too_close_to_tell": 1}, "mean_difference": -0.0533, "mean_absolute_difference_as_percent_of_the_mean_size": 0.7, "mean_absolute_difference_in_changes_between_members_as_percent_of_their_mean_size": 44.4}}}, {"quantity": "the adiabatic electron affinity, in eV", "methods_and_checks": ["Single points in PySCF, in a triple-zeta basis with diffuse functions (quadruple zeta for CCSD(T)), on ωB97X-D3(BJ) structures, with a shared spin–orbit shift and, unless the value is vertical, zero-point energy. A member may never have been made. Each ion has the lowest form that any start reached. Other isomers weren't searched for, and may lie lower. The check that follows covers only the members that are marked as within it. On 36 measured adiabatic electron affinities of transition metals' compounds (mostly oxides and carbonyls, with only two halides), ωB97M-V is off by a mean of 0.20 eV (9.8%), which passes the limit of 12% that was set beforehand, as do its trends."], "members": [{"member": "WH2", "ωB97M-V": 0.74, "PBE0-D3(BJ)": 0.75, "r²SCAN-D4": 0.72, "B2GP-PLYP-D3(BJ)": 0.64, "CCSD(T)": 0.8}, {"member": "WHCl", "ωB97M-V": 1.36, "PBE0-D3(BJ)": 1.42, "r²SCAN-D4": 1.39, "B2GP-PLYP-D3(BJ)": 1.33, "CCSD(T)": 1.46}, {"member": "WCl2", "note": "The methods disagree on the spin of WCl2⁻: the sextet is lower in PBE0-D3(BJ) and r²SCAN-D4, by up to 0.41 eV. The relaxed WCl2⁻ is taken as the quartet in every method. The triplet of WCl2 lies too close to its quintet to be sure of its spin.", "ωB97M-V": 2.15, "PBE0-D3(BJ)": 1.78, "r²SCAN-D4": 1.65, "B2GP-PLYP-D3(BJ)": 2.03, "CCSD(T)": 2.07}], "agreement": {"margin": 0.05, "all methods": {"on_each_member's_sign": {"agree": 3, "disagree": 0}, "on_each_pair's_order": {"agree": 3, "disagree": 0}}, "PBE0-D3(BJ) against ωB97M-V": {"on_each_member's_sign": {"agree": 3, "disagree": 0}, "on_each_pair's_order": {"agree": 3, "disagree": 0}, "mean_difference": -0.1, "mean_absolute_difference_as_percent_of_the_mean_size": 10.4, "mean_absolute_difference_in_changes_between_members_as_percent_of_their_mean_size": 30.5}, "r²SCAN-D4 against ωB97M-V": {"on_each_member's_sign": {"agree": 3, "disagree": 0}, "on_each_pair's_order": {"agree": 3, "disagree": 0}, "mean_difference": -0.163, "mean_absolute_difference_as_percent_of_the_mean_size": 12.9, "mean_absolute_difference_in_changes_between_members_as_percent_of_their_mean_size": 37.6}, "B2GP-PLYP-D3(BJ) against ωB97M-V": {"on_each_member's_sign": {"agree": 3, "disagree": 0}, "on_each_pair's_order": {"agree": 3, "disagree": 0}, "mean_difference": -0.0833, "mean_absolute_difference_as_percent_of_the_mean_size": 5.9, "mean_absolute_difference_in_changes_between_members_as_percent_of_their_mean_size": 6.4}, "CCSD(T) against ωB97M-V": {"on_each_member's_sign": {"agree": 3, "disagree": 0}, "on_each_pair's_order": {"agree": 3, "disagree": 0}, "mean_difference": 0.0267, "mean_absolute_difference_as_percent_of_the_mean_size": 5.6, "mean_absolute_difference_in_changes_between_members_as_percent_of_their_mean_size": 12.8}}}, {"quantity": "the peak of the total cross section for ionisation by electrons, in Å²", "methods_and_checks": ["The binary-encounter-Bethe (BEB) model, on PySCF's Hartree–Fock orbitals with its threshold moved to DFT's ionisation energy, or on G₀W₀'s levels from ωB97X-D3(BJ). Both have core potentials beyond Ne. On 1 measured peak cross section of a transition metal's compound, BEB on Hartree–Fock's levels is off by 0.30 Å² (2.0%), but that is too few to judge."], "members": [{"member": "WH2", "BEB on Hartree–Fock's levels": 7.44, "BEB on G₀W₀'s levels": 8.04}, {"member": "WHCl", "BEB on Hartree–Fock's levels": 9.22, "BEB on G₀W₀'s levels": 10.5}, {"member": "WCl2", "note": "The triplet of WCl2 lies too close to its quintet to be sure of its spin.", "BEB on Hartree–Fock's levels": 11.3, "BEB on G₀W₀'s levels": 13.0}], "agreement": {"BEB on G₀W₀'s levels against BEB on Hartree–Fock's levels": {"on_each_member's_sign": {"agree": 3, "disagree": 0}, "on_each_pair's_order": {"agree": 3, "disagree": 0}, "mean_difference": 1.19, "mean_absolute_difference_as_percent_of_the_mean_size": 12.8, "mean_absolute_difference_in_changes_between_members_as_percent_of_their_mean_size": 28.5}}}, {"quantity": "the mean static electronic polarisability, in Å³", "methods_and_checks": ["ωB97M-V without its VV10 term, in PySCF, with all electrons in x2c-TZVPPall and diffuse functions. The polarisability is the electronic part alone, from the dipole in small static fields. The check that follows covers only the members that are marked as within it. On 16 measured polarisabilities (of hydrides, halides, three metallocenes and OsO4), ωB97M-V is off by a mean of 0.31 Å³ (3.6%), which passes the limit of 6% that was set beforehand, as do its trends."], "members": [{"member": "WH2", "ωB97M-V": 8.4}, {"member": "WHCl", "ωB97M-V": 9.67}, {"member": "WCl2", "note": "The triplet of WCl2 lies too close to its quintet to be sure of its spin.", "ωB97M-V": 10.9}]}]}